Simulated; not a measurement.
{"formula": "RbAuUTeSe2", "space_group": "Cmcm", "property": "refractive index and optical absorption", "method": {"name": "r²SCAN+rVV10 by independent particles, moved to HSE06's gap, without excitons, local fields, phonons or spin–orbit coupling", "program": "dft", "known_error": "We have no test on magnets, and in our tests on 54 other crystals with direct gaps over 1.2 eV, it missed the refractive index measured below the gap by 3% on average."}, "notes": ["Spin–orbit coupling, which is left out, splits a partly filled f shell, and may change the gap and this spectrum markedly.", "The onsets share the error of HSE06's gap. We have no test on such magnets, and in our tests on four magnetic dioxides of actinides HSE06 missed the measured gap by 0.3 eV on average.", "The remaining notes are on the crystal's structure and ground state.", "A partly filled 5f shell has several states in r²SCAN, and a calculation can end in one that is up to 0.1 eV per atom above the lowest, with another gap and another ranking of the magnetic orders.", "The ground state's moments on uranium are the spins alone, without the orbital moments that spin–orbit coupling brings. The real moments on uranium, and their order, may be quite different, or they may vanish.", "r²SCAN puts the filled 5f levels of uranium too high and the empty ones too low, so the real gap may be much wider than r²SCAN's.", "r²SCAN+rVV10 can choose the wrong magnetic order, or give one to a crystal that really has none."], "caution": "Some of these results are doubtful; see the notes after them.", "values": {"refractive_index_at_long_wavelengths": 2.65, "electronic_permittivity": 7.04, "refractive_index_at_589_nm": 2.85, "refractive_index_at_589_nm_by_polarisation": {"along a": 3.02, "along b": 2.64, "along c": 2.89}, "birefringence_at_long_wavelengths": 0.412, "birefringence_at_589_nm": 0.38, "abbe_number": null, "onset_of_direct_absorption_at_1_per_μm_eV": 1.66, "onset_above_band_gap_eV": 0.31, "onset_of_direct_absorption_at_10_per_μm_eV": 1.75, "direct_absorption_at_589_nm_per_μm": 5.6, "efficiency_of_an_ideal_solar_cell_0.5_μm_thick_by_direct_absorption_percent": 22.5}, "structure": {"cell": {"a": 4.216, "b": 15.724, "c": 11.117}, "sites": [["Rb", "4c", 0, 0.2296, 0.25], ["Au", "4c", 0, 0.5283, 0.25], ["U", "4a", 0, 0, 0], ["Te", "4c", 0, 0.9148, 0.25], ["Se", "8f", 0, 0.3813, 0.5546]], "relaxed_in": "r²SCAN+rVV10", "starting_structure": "a calculated one from the Open Quantum Materials Database"}, "ground_state": {"method": "r²SCAN+rVV10", "program": "dft", "energy_above_hull_meV_per_atom": 15, "magnetic_order": "antiferromagnetic"}, "notes_on_the_results": {"notes": ["Every transition is moved up by 0.85 eV, which makes the least direct gap 1.48 eV, as in HSE06. The band gap in HSE06 is 1.35 eV, and without phonons nothing is absorbed between the two.", "The transition across r²SCAN+rVV10's least direct gap is forbidden or nearly so: its Kane energy 2|p|²/m is under 0.01 eV. The first transition at that point whose mean Kane energy is 1 eV or more lies 1.91 eV higher.", "Some polarisation reaches 1 per μm at 1.65 eV, and at 2.01 eV all of them do, a spread of 0.36 eV. By axis, it is first reached at 1.65 eV along a, 2.01 eV along b and 1.66 eV along c.", "Up to 8 eV, the mean ε₂, smoothed by 0.1 eV, has peaks of 2.2 at 1.8 eV, 4.5 at 3.0 eV, 8.2 at 4.5 eV and 8.2 at 5.3 eV.", "Light of 589 nm lies above the direct gap, so the index there is the real part of a complex one, which we haven't tested and which can change fast with the wavelength. The mean index rises by 0.4652 from 656 to 486 nm, for an Abbe number of 4.0, which doesn't count, since the crystal absorbs at or near those wavelengths.", "Sunlight (AM1.5G) offers 34.8 mA/cm² above the band gap of 1.35 eV, of which a film 500 nm thick on a mirror, with no reflection at its front, absorbs 23.5 by direct transitions. With only the radiative loss of a perfect absorber with that gap, a film's efficiency would be 22.5%. That is as uncertain as the absorption near the edge.", "The shift exceeds the gap that it corrects, so the strength of the absorption near the edge is uncertain. Where that absorption is strong, the index is uncertain too, even at long wavelengths. In a magnet one shift for all transitions is crude, and those within an ion's own shell, which colour many such crystals, are missing. With uranium, spin–orbit coupling could lower the edge by anything from almost nothing to about 1.2 eV, and no value from this spectrum is corrected for that. If p, d or f levels of Au, uranium and Te form a band edge, spin–orbit coupling mixes them, which can brighten a weak or forbidden transition, though not one that parity forbids, and can shrink the spread between polarisations. r²SCAN+rVV10 misplaces the f levels of uranium, so the transitions from or to them are unreliable.", "The remaining notes are on the crystal's structure and ground state.", "The ground state's band edges weren't searched for again with spin–orbit coupling, so its gap with that may be too wide."]}, "run_times": {"this_property": ["HSE06 single point with band energies, with its SCF unconverged (24 atoms, 12 k-points, bands at 8 k-points, spin-polarised): 6.3 min on 32 vCPUs (Intel Xeon).", "HSE06 single point with band energies, 2 runs (24 atoms, 12 k-points, bands at 8 k-points, spin-polarised): 28 to 36 min each on 32 vCPUs (Intel Xeon).", "PBEsol+U single point, 2 runs (24 atoms, 4 k-points, spin-polarised): 57 s to 8.9 min each on 4 vCPUs (Intel Xeon).", "PBEsol+U search for the lowest filling of the orbitals (24 atoms, 4 k-points, spin-polarised, light settings): 19 min on 4 vCPUs (Intel Xeon).", "r²SCAN+rVV10 single point with independent-particle optics, 2 runs (24 atoms, 72 k-points, spin-polarised): 15 min (1 k-point for the optics, 86 empty bands) and 2.0 h (176 empty bands, k·p interpolation between the k-points) on 32 vCPUs (Intel Xeon).", "r²SCAN+rVV10 single point with independent-particle optics, with its SCF unconverged (24 atoms, 72 k-points, 1 k-point for the optics, 86 empty bands, spin-polarised): 8.8 min on 16 vCPUs (Intel Xeon).", "Together these used 113 vCPU-hours."]}}